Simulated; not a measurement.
{"formula": "CuZn2AsO6", "space_group": "C2/c", "property": "effective masses", "method": {"name": "r²SCAN without spin–orbit coupling or phonons, as the bare bands' conductivity masses, averaged over each edge's carriers at 300 K", "program": "The DFT code and BoltzTraP2 26.3.1"}, "notes": ["A carrier's mass is the harmonic mean over directions.", "The distance to the next band is the least at one k-point, among the states within 0.1 eV of the edge.", "Coordinates of k are in the reciprocal axes of the conventional cell.", "The remaining notes are on the crystal's structure and ground state.", "The gap of an oxide of Zn, Cd, In or tetravalent Sn in r²SCAN is often half the real one."], "caution": "Some of these results are doubtful; see the notes after them.", "values": {"electron_mass_mₑ": 2.5, "electron_masses_by_direction_mₑ": {"along b": 1.1, "at 14° from c": 4.1, "at 14° from the normal to the bc plane": 15}, "electron_density_of_states_mass_mₑ": 6.0, "effective_density_of_conduction_states_at_300_K_per_cm3": 3.7e+20, "conduction_bottom_at": "zone-boundary point k = (0.5, 0.5, 0)", "distance_to_the_next_conduction_band_eV": 0.09, "hole_mass_mₑ": 10, "hole_masses_by_direction_mₑ": {"at 7° from [101]": 6.3, "along b": 14, "at 20° from c": 18}, "hole_density_of_states_mass_mₑ": 14, "effective_density_of_valence_states_at_300_K_per_cm3": 1.3e+21, "valence_top_at": "near k = (0.94, 0, 0.12)", "distance_to_the_next_valence_band_eV": 0.0}, "structure": {"cell": {"a": 9.384, "b": 8.365, "c": 5.327, "beta": 92.25}, "sites": [["Cu", "4e", 0, 0.0856, 0.25], ["Zn", "8f", 0.1814, 0.4002, 0.2879], ["As", "4e", 0, 0.7456, 0.25], ["O", "8f", 0.0942, 0.2402, 0.0693], ["O", "8f", 0.1113, 0.0844, 0.6441], ["O", "8f", 0.1281, 0.3919, 0.6427]], "relaxed_in": "r²SCAN", "starting_structure": "a calculated one from the Alexandria database"}, "ground_state": {"method": "r²SCAN", "program": "dft", "energy_above_hull_meV_per_atom": 49, "magnetic_order": "none"}, "notes_on_the_results": {"notes": ["The gap of these bands, 0.78 eV, is well under HSE06's with spin–orbit coupling, 2.35, but HSE06 can overstate the gaps of such compounds, so either may be the nearer.", "A check of the slopes at some points suggests that the interpolation makes the holes about 8% too heavy."], "on_the_method": {"known_error": "We have no test on bands as narrow as its holes', whose masses depend strongly on the functional, and whose real carriers often hop as small polarons."}}, "run_times": {"this_property": ["r²SCAN single point with band energies, 5 runs (20 atoms, 120 k-points): from 11 s (bands at 78 k-points) to 32 s (bands at 320 k-points) on 16 vCPUs (AMD EPYC), summing to 1.9 min.", "r²SCAN single point with band energies (20 atoms, 120 k-points, bands at 2 k-points): 18 s on 4 vCPUs (AMD EPYC).", "BoltzTraP2, band interpolation and Boltzmann transport (20 atoms, 4 bands, 597 irreducible k-points): 6 s on 4 vCPUs (Intel Xeon).", "Together these used 32 vCPU-minutes."]}}